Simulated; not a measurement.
{"property": "capture of carriers at a defect's level", "host": "monoclinic HfO₂", "formula": "HfO2", "space_group": "P2_1/c", "defect": "C on a site of O next to Sc on a site of Hf", "symbol": "C_O–Sc_Hf", "level": "(-2/-3)", "lies_on": "site 1 of O's 2 kinds (4 Hf at a mean 2.20 Å in the crystal)", "method": "Every value is calculated by DFT, and not measured, in our plane-wave PAW DFT code. Each is under its method's name: the screened hybrid HSE06; DD-r²SCAN, which is r²SCAN with a share of 1/ε∞ = 0.22 of unscreened exact exchange; the middle-range hybrid HISS; or plain r²SCAN, whose gap is too narrow. The cell has 144 sites, on r²SCAN's lattice, with one mean-value k-point and smooth cutoffs centred on 510 eV (HSE06 and HISS) and 540 eV (DD-r²SCAN and r²SCAN). Each charge's start came from a search of many sites, shapes and spins in r²SCAN and HSE06, on an earlier build. HSE06 relaxed those starts. To find two states that a downhill path joins, one charge's structure is then given the other charge and relaxed. Each method relaxed both states at those spins, and followed each along the line through the minima, with closed shells kept unpolarised. Lower electronic states were searched for at both minima's structures, and not at the other points. The points take a looser SCF tolerance than the default, which moved a test's energy by under 0.2 meV. Where the carrier leaves its orbital on the defect, the difference of the two curves is extended as a straight line. Levels have Kumagai and Oba's correction (Phys. Rev. B 89, 195205), and count from that method's own band edges. The ions beyond the cell are added, as a second vibration that a point charge displaces, to the relaxation energies, Huang–Rhys factors, light, barriers and cross-sections. Cross-sections follow Alkauskas, Yan and Van de Walle (Phys. Rev. B 90, 075202), on each method's anharmonic curves. All take HSE06's electron–phonon coupling with the bands within 26 meV of the edge, uncorrected for the cell's charge, and a point charge's Sommerfeld factor at HSE06's harmonic mean mass. That analysis is by our own code. There is no spin–orbit coupling, dispersion term, vibrational entropy or narrowing of the gap by vibrations.", "lab_check": {"result": "This kind missed most of the marks that were set before it was compared with measurements. Only its levels passed. The figures are HSE06's, mostly for Si, Ge and GaN, and no gate oxide or silicon nitride was checked.", "levels": "Passed in HSE06 and DD-r²SCAN, and missed in the other two. 55 of 57 were found, and missed by 0.13 eV on average (10% of the gap), and by up to 0.67. DD-r²SCAN's missed by 0.13, HISS's by 0.18 and r²SCAN's by 0.28. Differences within a host missed by 0.14 eV, which is 90% of their mean size, though those over 0.2 eV had the right sign in 93% of pairs. The only three in oxides (Ga₂O₃ and ZnO) were all about 0.4 eV too shallow (34 to 71% of their depth). HSE06's gaps of GaN and AlN are 8% too narrow, and the other hybrids' 5 to 16% too wide. Oxides' gaps may be further off.", "relaxation_energies": "Missed. 20 were too large by 0.17 eV on average (53% of the measured mean), as an offset and not a factor, and the other hybrids' were larger still. In GaN about 0.07 eV of that comes from how the measured ones are defined. Changes within a host were good to 28%, and those over 0.1 eV had the right sign in 96% of pairs. Ten phonon energies were 37% too low, largely as they leave out the ions beyond the cell.", "light": "Missed. All 16 energies were too low, by 0.45 eV on average (17%; DD-r²SCAN's missed by 12% and HISS's by 11%) and by up to 1.3 in ZnO, though changes over 0.2 eV within a host all had the right sign. Ten widths in GaN were within 11% on average, but their order was unreliable.", "cross_sections": "Missed badly. 30 of 44 got a value. The 16 that release under three times their relaxation energy were off by a median factor of 10, and by up to 10⁵. The other 14 were off by a median factor of about 6,000, and by up to 10¹⁰ or more, nearly all too low, as were all 7 at attractive centres.", "barriers": "Missed. The cross-sections' own had a value for only 11, which missed by 0.02 eV on average, or as much as their size. Of the 16 classical barriers on the curves, 8 were under 0.1 eV, and the rest were 0.12 to 2.3 eV. So a high barrier or a small cross-section here doesn't show that the real capture is slow."}, "known_error": "A random sample, of 69 levels of 25 defects, was repeated in HSE06 in a cell about twice as large, at one k-point. In gaps over 2 eV the levels moved by 0.3% of the gap on average, the relaxation energies by 1.5% of their mean and the barriers by 5% of theirs. In narrower gaps those were 1.3%, 7% and 27%, the last mostly in a few cases. Cross-sections typically moved under twofold, but at worst by over 10⁵ (in Ge). By the later, fuller set of those repeats, about one in nine distances between the minima, and one in seven Huang–Rhys factors, moved by 10% or more. Searching 26 crossings in all coordinates changed their barriers by about 20% of their mean, and lowered 5 by over 0.1 eV. In a small cell, VASP's HSE06 repeated 172 sums of the two relaxation energies to 0.3% of their mean in the wider gaps, and to 0.5% in the narrower. In one more it ended in another electronic state, and was 55% higher. A barrier that rests on an extended curve is rough. Searching 61 defects again, with three times the random moves, found a lower state at 7 of their 183 stable charges (4%).", "definitions": "Q is the mass-weighted distance along the straight line from the higher charge's minimum (x = 0) to the lower's (x = 1). A charge's relaxation energy is its energy at the other's structure above its own minimum. Its phonon energy is from the cell's curvature along Q about that minimum, and its Huang–Rhys factor counts the phonons in its relaxation. A barrier on the curves is the least classical energy at which the two states meet, with the carrier at its band's edge. Tunnelling or a crossing off the line can make a real activation energy far lower, and a repulsive centre's field adds to it. Marcus's is (released − λ)²/4λ, for the mean relaxation energy λ, where the two are within twofold. A capture is inverted if it releases more than the final charge's relaxation energy. Light's energies are vertical ones, between the level and that band's edge. They're given where they lie in the gap and both charges keep the carrier on the defect, and don't show that it glows. A width is at half height, for a Gaussian. It takes one vibration along the line for all those in the cell, and so is narrower than they would give wherever soft and stiff ones both take part. A cross-section is for direct capture by many phonons alone, into one final structure, and is the coefficient over √(3kT/m), with the density-of-states mass. It leaves out capture through excited or hydrogen-like states, other vibrations, Auger capture and light, so a real one can be far larger. The carrier is taken to be in its band, though many oxides trap holes by themselves. A host's atom between the sites, with an empty site beside it, has sometimes just swung aside by about 1 Å, with its bonds whole. A small v is a vacancy.", "notes_with_values_in_HSE06_unless_they_name_another_method": ["In this host HSE06 traps a hole with no defect, about 0.11 eV from its band's edge. So a defect binds one only by as much as its level is deeper than that.", "Some of these results are doubtful; see the notes after them."], "band_gap_eV": {"HSE06": 5.72, "DD-r²SCAN": 6.58, "HISS": 6.58, "r²SCAN": 4.59}, "level_above_valence_band_eV": {"HSE06": 3.56, "DD-r²SCAN": 4.11, "HISS": 4.3, "r²SCAN": 2.82}, "distance_between_the_minima_u½Å": {"HSE06": 2.44, "DD-r²SCAN": 2.47, "HISS": 2.5, "r²SCAN": 2.37}, "longest_move_of_an_atom_Å": {"HSE06": 0.1, "DD-r²SCAN": 0.1, "HISS": 0.1, "r²SCAN": 0.1}, "part_of_each_relaxation_energy_from_ions_beyond_the_cell_eV": 0.28, "states": [{"charge": -2, "net_spin_μB": 1, "structure_in_HSE06": "One C lies on a 4-fold site of O, with 3 Hf at 2.13 to 2.17 Å, 1 Sc at 2.33 Å and 4 O at 2.66 to 2.74 Å. One Sc lies on a 7-fold site of Hf, with 6 O at 2.06 to 2.29 Å and 1 C at 2.33 Å. Those two atoms are 2.33 Å apart.", "relaxation_energy_eV": {"HSE06": 1.0, "DD-r²SCAN": 1.03, "HISS": 1.07, "r²SCAN": 0.93}, "phonon_energy_meV": {"HSE06": 31, "DD-r²SCAN": 32, "HISS": 32, "r²SCAN": 31}, "Huang_Rhys_factor": {"HSE06": 26.0, "DD-r²SCAN": 27.0, "HISS": 28.0, "r²SCAN": 24.0}}, {"charge": -3, "net_spin_μB": 0, "structure_in_HSE06": "One C lies on a 4-fold site of O, with 3 Hf at 2.07 to 2.09 Å, 1 Sc at 2.18 Å and 1 O at 2.64 Å. One Sc lies on a 7-fold site of Hf, with 6 O at 2.08 to 2.32 Å and 1 C at 2.18 Å. Those two atoms are 2.18 Å apart.", "relaxation_energy_eV": {"HSE06": 1.0, "DD-r²SCAN": 1.03, "HISS": 1.07, "r²SCAN": 0.94}, "phonon_energy_meV": {"HSE06": 32, "DD-r²SCAN": 33, "HISS": 33, "r²SCAN": 32}, "Huang_Rhys_factor": {"HSE06": 25.0, "DD-r²SCAN": 26.0, "HISS": 27.0, "r²SCAN": 24.0}}], "electron_capture": {"reaction": "C_O–Sc_Hf(-2) + e⁻ → C_O–Sc_Hf(-3)", "centre": "repulsive", "energy_released_eV": {"HSE06": 2.16, "DD-r²SCAN": 2.47, "HISS": 2.27, "r²SCAN": 1.77}, "Marcus's_barrier_eV": {"HSE06": 0.34, "DD-r²SCAN": 0.5, "HISS": 0.34, "r²SCAN": 0.19}, "emitted_light_eV": {"HSE06": 1.16, "DD-r²SCAN": 1.44, "HISS": 1.2, "r²SCAN": 0.83}, "its_width_at_0_K_eV": {"HSE06": 0.5, "DD-r²SCAN": 0.51, "HISS": 0.52, "r²SCAN": 0.49}, "absorbed_light_that_frees_the_carrier_eV": {"HSE06": 3.16, "DD-r²SCAN": 3.5, "HISS": 3.34, "r²SCAN": 2.7}, "direct_multiphonon_cross_section_at_300_K_cm²": {"HSE06": 2.2e-22, "DD-r²SCAN": 5.5e-24, "HISS": 2e-22, "r²SCAN": 7e-21}, "its_range_among_the_hybrids_in_decades": 1.6, "in_HSE06": {"coupling_eV_per_u½Å": 0.015, "coupling_taken_at": "C_O–Sc_Hf(-3)", "Sommerfeld_factor_at_300_K": 0.00016, "coefficient_at_300_K_cm³_per_s": 2e-15, "cross_section_cm²": {"150 K": 2.9e-24, "450 K": 3.3e-21}, "its_activation_energy_near_300_K_eV": 0.17}}, "hole_capture": {"reaction": "C_O–Sc_Hf(-3) + h⁺ → C_O–Sc_Hf(-2)", "centre": "attractive", "energy_released_eV": {"HSE06": 3.56, "DD-r²SCAN": 4.11, "HISS": 4.3, "r²SCAN": 2.82}, "barrier_rests_on_an_extended_curve_in": "r²SCAN", "barrier_on_the_curves_eV": {"DD-r²SCAN": "over 2.5", "HISS": "over 2.5"}, "Marcus's_barrier_eV": {"HSE06": 1.64, "DD-r²SCAN": 2.31, "HISS": 2.44, "r²SCAN": 0.95}, "emitted_light_eV": {"HSE06": 2.56, "DD-r²SCAN": 3.08, "HISS": 3.23, "r²SCAN": 1.89}, "its_width_at_0_K_eV": {"HSE06": 0.5, "DD-r²SCAN": 0.51, "HISS": 0.52, "r²SCAN": 0.49}, "absorbed_light_that_frees_the_carrier_eV": {"HSE06": 4.56, "DD-r²SCAN": 5.14, "HISS": 5.38, "r²SCAN": 3.76}, "doubts_on_the_cross_section": "In HSE06 the capture releases over three times its relaxation energy, where one vibration gives far too little, and other routes usually take over. An attractive centre often captures much faster through its hydrogen-like states.", "direct_multiphonon_cross_section_at_300_K_cm²": {"HSE06": "under 1e-24", "DD-r²SCAN": "under 1e-24", "HISS": "under 1e-24", "r²SCAN": 4.6e-23}, "in_HSE06": {"coupling_eV_per_u½Å": 0.005, "coupling_taken_at": "C_O–Sc_Hf(-2)", "Sommerfeld_factor_at_300_K": 45.0}}, "agreement_between_methods": {"the_level_lies": {"in the gap's upper half": "HSE06, DD-r²SCAN, HISS and r²SCAN"}, "the_lower_barrier_on_the_curves_is": {"the electron's": "HSE06, DD-r²SCAN, HISS and r²SCAN"}, "the_electron's_capture_is": {"inverted": "HSE06, DD-r²SCAN, HISS and r²SCAN"}, "the_hole's_capture_is": {"inverted": "HSE06, DD-r²SCAN, HISS and r²SCAN"}, "range_of_λ_among_the_hybrids_as_percent_of_its_mean": 7}, "atoms_in_HSE06": {"orbital_that_takes_the_carrier": "By Löwdin's projections at x = 0.5 and one k-point, which can make like atoms differ, it has 52% on C1 (mostly p), 11% on Sc1 (mostly d), 6% on Hf1 (mostly d), 6% on Hf3 (mostly d) and 6% on Hf2 (mostly d), and 1% on the half of the atoms that is furthest from the defect.", "bonds_and_near_distances_that_change_most_Å_from_-2_to_-3": ["C1–Sc1 2.325 → 2.178", "Hf3–C1 2.174 → 2.087", "Hf3–O9 2.129 → 2.210", "Hf2–C1 2.166 → 2.087", "O2–Sc1 2.067 → 2.141", "Hf3–O8 2.251 → 2.320"], "columns": "atom | place at x = 0, in Å from the defect's middle | move to x = 1, in Å | moments at x = 0 and 1, in μB | Bader charges likewise", "nearest_atoms": ["C1 | 0.62 -0.53 0.83 | -0.07 0.02 -0.05 | 0.55 0.00 | -1.60 -1.96", "Sc1 | -0.62 0.53 -0.83 | 0.05 -0.03 0.03 | 0.12 0.00 | 2.13 2.08", "O1 | -1.83 -0.97 -0.10 | -0.07 0.02 0.00 | 0.02 0.00 | -1.35 -1.35", "O2 | -2.35 1.63 -1.13 | -0.01 0.01 0.00 | 0.00 0.00 | -1.35 -1.36", "Hf1 | 1.17 1.00 2.20 | -0.02 -0.08 -0.04 | 0.05 0.00 | 2.63 2.59", "O3 | -1.36 -0.15 -2.74 | 0.00 -0.02 0.00 | 0.00 0.00 | -1.36 -1.36", "Hf2 | -1.02 -1.60 1.75 | 0.04 0.03 -0.04 | 0.05 0.00 | 2.64 2.58", "Hf3 | 1.58 -2.02 -0.42 | -0.04 0.07 0.06 | 0.04 0.00 | 2.67 2.61", "O4 | 0.05 2.08 0.60 | -0.01 0.05 -0.01 | 0.02 0.00 | -1.40 -1.40", "O5 | 1.00 -0.61 -1.89 | 0.03 -0.01 -0.07 | 0.03 0.00 | -1.41 -1.41", "O6 | 0.52 2.10 -2.05 | 0.01 0.00 -0.01 | 0.00 0.00 | -1.40 -1.40", "O7 | 0.09 -0.59 3.47 | -0.01 0.01 0.03 | 0.03 0.00 | -1.40 -1.40", "O8 | 0.47 -3.12 -2.04 | -0.03 0.00 0.01 | 0.00 0.00 | -1.41 -1.42", "O9 | 2.79 -3.63 -1.12 | -0.01 0.02 -0.01 | 0.00 0.00 | -1.37 -1.37"]}, "curves_in_HSE06": {"columns": "x | Q in u½Å | the cell's energy in eV above its own minimum, of C_O–Sc_Hf(-2) | of C_O–Sc_Hf(-3). Brackets mark a point that the curve leaves out, as one charge's electrons are changing their state there or before it, and a dash one that wasn't obtained.", "points": ["-1.96 | -4.80 | 2.596 | (5.568)", "-1.43 | -3.50 | 1.396 | 3.923", "-0.93 | -2.28 | 0.597 | 2.549", "-0.45 | -1.09 | 0.138 | 1.465", "0.00 | 0.00 | 0.000 | 0.716", "0.25 | 0.61 | 0.044 | 0.408", "0.50 | 1.22 | 0.177 | 0.184", "0.75 | 1.83 | 0.399 | 0.046", "1.00 | 2.44 | 0.713 | 0.000", "1.43 | 3.51 | 1.483 | 0.146", "1.88 | 4.59 | 2.563 | 0.609", "2.32 | 5.67 | 3.939 | 1.410", "2.77 | 6.78 | (5.580) | 2.612"]}, "host_crystal": {"primitive_cell_Å": ["5.1136 0.0000 -0.0068", "0.0000 5.1816 0.0000", "-0.8647 0.0000 5.2237"], "supercell_matrix": [[-1, 2, -1], [1, 2, 1], [2, -1, -1]], "nearest_image_Å": 12.4, "means_over_directions_in_r²SCAN": {"optical_permittivity": 4.55, "static_permittivity": 17.6, "mean_longitudinal_optical_phonon_meV": 83}, "masses_of_one_band_and_valley_in_HSE06": {"electron": {"density_of_states": 1.6, "harmonic_mean": 1.3}, "hole": {"density_of_states": 3.1, "harmonic_mean": 2.7}}}, "notes_on_the_results": {"notes_with_values_in_HSE06_unless_they_name_another_method": ["This C_O–Sc_Hf(-3) lies 0.09 eV above the lowest that was found at that charge, and so is metastable. The level between the two charges' lowest states is at 3.47 eV from the valence band's edge.", "In the search for starts this pair at -2 and -3 lay above its separated parts at every Fermi level, so there it isn't bound, and would last only while they can't move."]}, "run_times": ["HSE06 relaxation and search for lower electronic states in our DFT code, 4 runs (144 atoms): 32 to 50 s each on one H100.", "HSE06 in our DFT code: both charges' relaxations, the points of both curves, and the searches for lower electronic states (144 atoms): 309 s on one H100.", "HSE06 relaxation of the perfect supercell, and band edges in the primitive cell, in our DFT code (144 atoms): 19 s on one H200.", "HSE06 electron–phonon couplings with the band edges in our DFT code (144 atoms): 187 s on one H100.", "DD-r²SCAN in our DFT code: both charges' relaxations, the points of both curves, and the searches for lower electronic states (144 atoms): 467 s on one H100.", "DD-r²SCAN relaxation of the perfect supercell, and band edges in the primitive cell, in our DFT code (144 atoms): 17 s on one H200.", "HISS in our DFT code: both charges' relaxations, the points of both curves, and the searches for lower electronic states (144 atoms): 368 s on one H100.", "HISS relaxation of the perfect supercell, and band edges in the primitive cell, in our DFT code (144 atoms): 49 s on one H200.", "r²SCAN in our DFT code: both charges' relaxations, the points of both curves, and the searches for lower electronic states (144 atoms): 1,784 s on 32 vCPUs (Intel Xeon Platinum 8488C).", "r²SCAN relaxation of the perfect supercell, and band edges in the primitive cell, in our DFT code (144 atoms): 20 s on 32 vCPUs (AMD EPYC)."]}